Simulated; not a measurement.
{"formula": "Cr5Si3", "space_group": "I4/mcm", "property": "a structure, formation energy and energy above competing phases from up to four learned potentials", "method": {"name": "a look by learned potentials, starting from the crystal as relaxed in r²SCAN", "program": "UPET 0.3.1; MACE 0.3.16; ASE 3.30", "run_in": "the learned potential PET-OMATPES", "as_run": ["Learned potentials relaxed the crystal again, with its symmetry kept, so the structure and all values here come from their relaxations and not from DFT's. They give no moments and no gap. This is PET-OMATPES's structure."], "in_general": "Up to four learned potentials, and not DFT, relax the crystal, its elements and its likeliest competing phases: PET-MAD 1.6 and PET-OMATPES, which learned r²SCAN, and PET-OMat and MACE-MPA-0, which learned PBE. The first that suits it gives the values. None has dispersion or tells magnetic orders apart. For nine in ten dense, nonmagnetic crystals, volume was within 1% of r²SCAN's, and energy above competing phases within 25 meV per atom. ASE relaxes each structure, and our own scripts compare their energies. A gas is taken as a solid, with a fixed correction to r²SCAN's gas in the potentials that learned that functional.", "caveats": ["In our tests against r²SCAN, PET-OMATPES's formation energies were typically 0.2 eV too low for each Cr (with a scatter of 0.15)."]}, "notes": ["potential | learned from | space group | volume (Å³ per atom) | formation energy (eV per atom) | height above the lowest mixture (meV per atom) | height above the formula's lowest other listed structure (meV per atom)", "In our tests against r²SCAN, PET-OMATPES's formation energies were typically 0.2 eV too low for each Cr (with a scatter of 0.15).", "Fixed settings of the potentials' relaxations of a crystal and its competing phases, unless a run says otherwise: BFGS moves the atoms and the cell together, in steps of up to 0.15 Å, until the forces are under 0.003 eV/Å or ten energies in a row lie within 0.04 meV per atom. It stops after 300 steps, or fewer in a cell of over 20 atoms, and has then settled only if its energy moved by under 2 meV per atom in the last fifth of those steps."], "structure": {"cell": {"a": 9.172, "c": 4.637}, "sites": [["Cr", "4b", 0, 0.5, 0.25], ["Cr", "16k", 0.078, 0.2262, 0], ["Si", "4a", 0, 0, 0.25], ["Si", "8h", 0.1647, 0.6647, 0]], "relaxed_in": "r²SCAN", "starting_structure": "a measured one from the Crystallography Open Database"}, "values": {"volume_in_a_learned_potential_at_its_own_relaxed_structure_in_Å³_per_atom": 11.52, "formation_energy_in_a_learned_potential_at_its_own_relaxed_structures_in_eV_per_atom": -0.321, "energy_above_competing_phases_in_a_learned_potential_at_its_own_relaxed_structures_in_meV_per_atom": 15}, "notes_on_the_results": {"notes": ["Learned potentials relaxed the crystal again, with its symmetry kept, so the structure and all values here come from their relaxations and not from DFT's. They give no moments and no gap. This is PET-OMATPES's structure.", "Relaxed Cr₅Si₃: space group I4/mcm, 16 atoms in the primitive cell, 11.52 Å³ per atom, 6.20 g/cm³", "{\"group\": \"I4/mcm\", \"cell\": {\"a\": 9, \"c\": 4.551}, \"sites\": [[\"Cr\", \"4b\", 0, 0.5, 0.25], [\"Cr\", \"16k\", 0.0762, 0.2277, 0], [\"Si\", \"4a\", 0, 0, 0.25], [\"Si\", \"8h\", 0.1674, 0.6674, 0]]}", "Neighbours: Cr1 has 10 Cr (2 at 2.28 and 8 at 2.79 Å) and 4 Si at 2.41 Å. Cr2 has 6 Si at 2.37 to 2.60 Å and 9 Cr at 2.50 to 3.06 Å. Si1 has 2 Si at 2.28 Å and 8 Cr at 2.44 Å. Si2 has 10 Cr at 2.37 to 2.60 Å.", "PET-OMATPES | r²SCAN | I4/mcm | 11.52 | −0.321 | 15 | 10", "PET-OMat | PBE | I4/mcm | 11.77 | −0.310 | 36 | −57", "MACE-MPA-0 | PBE | I4/mcm | 11.71 | −0.308 | 18 | −46", "Each potential's energies are on its own scale. It relaxed the elements too, and the listed phases that were likeliest to compete: 6 compounds of other formulas and one other structure of this formula. In PET-OMATPES the energy above these competing phases is 15 meV per atom, which is the height above the mixture.", "PET-MAD is left out, since it learned from calculations without spin. Given the above, the following numbers count as no result, and can be far off. PET-MAD gave a volume of 11.52 Å³ per atom, a formation energy of −0.295 eV per atom, a height of 57 meV per atom above the lowest mixture and a height of −62 meV per atom above the formula's lowest other listed structure.", "In each potential, the lowest mixture is 70% Cr₃Si (from the Materials Project, space group Pm-3n) and 30% CrSi₂ (from the Materials Project, space group I4/mmm), by atoms. In each potential, the formula's lowest other listed structure is Cr₅Si₃ (structure by analogy, space group P6_3/mcm).", "Relaxing the crystal took 6 steps in PET-OMATPES (from PET-OMat's result), 9 steps in PET-OMat and 10 steps in MACE-MPA-0."]}, "run_times": {"this_calculation": ["The learned potentials MACE-MPA-0, PET-MAD, PET-OMat and PET-OMATPES, relaxation in each, 12 runs: from 22 s (2 atoms) to 37 s (22 atoms) on 4 vCPUs, summing to 5.2 min."]}}